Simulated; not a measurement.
{"formula": "Fe4AgAl5", "space_group": "P4/mmm", "property": "surface energy and work function", "of": {"face": "(1 0 0)", "terminations": ["Fe4Ag, with 5 Al at 1.49 Å beneath it as cut", "5 Al, with Fe4Ag at 1.49 Å beneath it as cut"]}, "method": {"name": "r²SCAN on a slab", "program": "dft", "known_error": "In our r²SCAN tests on four faces of Fe and Ni, work functions were 0.25 to 1.0 eV too low, and Fe's mean surface energy matched measurement; other magnets' are untested."}, "notes": ["The surface stress is rough: in our test on one face of a metal, it went from 0.8 to 1.9 N/m with the mesh and the thickness.", "The moments are sizes, for each element's outermost atoms, however deep those lie. Each is within a sphere whose radius is about 0.4 of its atom's shortest bond, so a change in that bond at the face changes the value by that alone.", "The slab's two sides differ, so its energy and stress are their means, and any pair of numbers is in the order of the terminations.", "The slab is bare and stoichiometric. A learned potential (PET-OMat) chose its cut and starting positions, from which r²SCAN relaxed it, with its middle held. A reconstruction may have been missed, and no other thickness was tried.", "The remaining notes are on the crystal's structure and ground state.", "r²SCAN puts the magnetic metals Cr, Fe and Co too low in energy beside many of their compounds, so one that has been made can seem unstable, most of all where that element is among its competing phases.", "r²SCAN can give a metal moments that are too large, or that the real one lacks, and can choose the wrong order."], "caution": "Some of these results are doubtful; see the notes after them.", "structure": {"cell": {"a": 2.981, "c": 14.634}, "sites": [["Fe", "2g", 0, 0, 0.2142], ["Fe", "2g", 0, 0, 0.4102], ["Ag", "1a", 0, 0, 0], ["Al", "1d", 0.5, 0.5, 0.5], ["Al", "2h", 0.5, 0.5, 0.1246], ["Al", "2h", 0.5, 0.5, 0.3095]], "relaxed_in": "r²SCAN", "starting_structure": "a calculated one from the Alexandria database", "slab": {"atoms": 80, "thickness_A": 11.9, "surface_cell": {"a": 5.96, "b": 14.63, "gamma": 90.0}}}, "values": {"mean_surface_energy_J_per_m2": 2.02, "work_function_eV": [4.21, 3.5], "mean_tensile_surface_stress_averaged_over_directions_N_per_m": 1.9, "outer_atoms_move_out_from_slab_middle_A": [{"Fe": 0.15, "Ag": -0.06}, {"Al": {"least": -0.31, "greatest": -0.06}}], "moment_within_spheres_of_topmost_atoms_μB": [{"Fe": 2.9}, {"Fe": {"least": 0.83, "greatest": 1.51}}], "their_moment_within_spheres_in_the_crystal_μB": [{"Fe": {"least": 1.69, "greatest": 2.12}}, {"Fe": {"least": 1.69, "greatest": 2.12}}]}, "ground_state": {"method": "r²SCAN", "program": "dft", "energy_above_hull_meV_per_atom": 58, "magnetic_order": "antiferromagnetic"}, "notes_on_the_results": {"notes": ["The slab was started in the crystal's magnetic order, and no other was tried, but the spins of some Fe atoms near a face turned over.", "The cut breaks 36.7 Fe–Al (2.48 to 2.57 Å), 9.2 Ag–Al (2.79 Å), 9.2 Al–Al (2.98 Å), 2.3 Ag–Ag (2.98 Å) and 2.3 Fe–Fe (2.98 Å) bonds per nm², for the two new faces together."]}, "run_times": {"this_property": ["The learned potential PET-OMat, first guess at the structure, which DFT may not use (20 atoms): 9 s on 4 vCPUs (Intel Xeon).", "The learned potential PET-OMat, screening and relaxations of candidate slabs, 4 runs: from 39 s (at most 96 atoms, 1 face) to 2.8 min (at most 96 atoms, 6 faces) on 16 vCPUs (AMD EPYC), summing to 7.2 min.", "r²SCAN relaxation in a fixed cell, 3 runs (spin-polarised, cell with vacuum): from 16 s (20 atoms, 81 k-points, 4 steps) to 6.2 min (80 atoms, 21 k-points, 8 steps) on 16 vCPUs (Intel Xeon), summing to 12 min.", "r²SCAN single point, 6 runs (spin-polarised): from 21 s (20 atoms, 845 k-points) to 7.4 min (80 atoms, 40 k-points, cell with vacuum) on 16 vCPUs (Intel Xeon), summing to 17 min.", "Together these used 9.6 vCPU-hours.", "These runs were for 3 cuts of its faces together."]}}